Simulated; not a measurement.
{"formula": "YCuSnS3", "space_group": "Ama2", "property": "piezoelectric response", "method": {"name": "r²SCAN, from the Berry phases and stresses of strained cells, the Born charges and the vibrations at Γ, at 0 K", "program": "our DFT code", "known_error": "In our tests of r²SCAN on three crystals like wurtzite, d₃₃ was 2 to 20% from the measured one, and a soft crystal's coefficients, or those whose electrons' and atoms' parts largely cancel, can be much further off."}, "notes": ["The coefficients are the independent ones of one domain, in Voigt's notation, with x along a and y in the plane of a and b. e is for a held strain, and d for a free crystal. Both change sign in the inverted crystal.", "The values leave out spin–orbit coupling.", "The remaining notes are on the crystal's structure and ground state.", "r²SCAN puts Cu's and Ag's filled d levels too high, so such a compound's gap is typically 0.6 to 1.1 eV too narrow, and can close."], "caution": "Some of these results are doubtful; see the notes after them.", "values": {"largest_longitudinal_e_C_per_m2": 1.08, "largest_longitudinal_d_pC_per_N": 12.3, "largest_shear_d_pC_per_N": 16.5, "size_of_hydrostatic_d_pC_per_N": 14.6, "largest_longitudinal_g_mV_m_per_N": 78.1, "largest_thickness_coupling_k2_percent": 8.8, "largest_shear_thickness_coupling_k2_percent": 3.9, "largest_clamped_film_e31f_C_per_m2": 0.22, "largest_harvesting_figure_GPa": 0.32, "e_C_per_m2": {"e15": -0.47, "e24": -0.38, "e31": -0.41, "e32": -0.41, "e33": -1.08}, "d_pC_per_N": {"d15": -16.5, "d24": -13.6, "d31": -2.3, "d32": 0.0, "d33": -12.3}, "elastic_constants_GPa": {"C11": 99.3, "C12": 28.3, "C13": 14.3, "C22": 67.2, "C23": 27.9, "C33": 85.5, "C44": 28.2, "C55": 28.4, "C66": 9.8}}, "structure": {"cell": {"a": 10.291, "b": 12.866, "c": 4.001}, "sites": [["Y", "4a", 0, 0, 0], ["Cu", "4b", 0.25, 0.0261, 0.4711], ["Sn", "4b", 0.25, 0.2435, 0.8345], ["S", "4b", 0.25, 0.4235, 0.4895], ["S", "8c", 0.0695, 0.1345, 0.5022]], "relaxed_in": "r²SCAN", "starting_structure": "a calculated one from the Alexandria database"}, "ground_state": {"method": "r²SCAN", "program": "our DFT code", "energy_above_hull_meV_per_atom": 28, "magnetic_order": "none"}, "repeats": [{"of": "piezoelectricity", "report": ["VASP relaxed the crystal again, and strained it with its atoms held, for the stress, the forces and the Berry phase in r²SCAN. Its vibrations at Γ and Born charges then give the atoms' shifts and what they add. The electronic permittivity, on which k² and g rest in part, is our DFT code's.", "Piezoelectric stress coefficients, with x along a and y in the plane of a and b: e₁₅ = −0.47, e₂₄ = −0.40, e₃₁ = −0.42, e₃₂ = −0.43 and e₃₃ = −1.12 C/m². Strain coefficients, for a free crystal: d₁₅ = −16.7, d₂₄ = −13.9, d₃₁ = −2.5, d₃₂ = −0.2 and d₃₃ = −12.7 pC/N. In the same axes, an inverted copy of the crystal has the opposite signs.", "Elastic constants, with the atoms free and no field: C₁₁ = 98.8, C₁₂ = 27.9, C₁₃ = 13.7, C₂₂ = 66.4, C₂₃ = 27.4, C₃₃ = 84.9, C₄₄ = 28.5, C₅₅ = 28.4 and C₆₆ = 9.8 GPa.", "The longitudinal e is largest in size along c, at −1.12 C/m². Of that, −0.12 comes from the electrons with the atoms held, and −1.00 from the atoms' shifts, to which the vibration at 208 cm⁻¹ (69% S and 26% Y, by kinetic energy) gives −0.86.", "A plate's most nearly longitudinal thickness vibration has a coupling k² of up to 9.3%, with the plate's normal along c. Along it, the static permittivity with the cell held is 16.2, and the stiffness against stretching is 85 GPa. A shear thickness vibration's k² is up to 3.9%, with the normal along a. Its motion is along (x, y, z) = (0.00, 0.00, 1.00), with an e of 0.47 C/m² in size and a stiffness at zero field of 28.4 GPa. The static permittivity along that normal is 21.7.", "In a film that its substrate holds in the plane, the transverse coefficient e₃₁,f, which is the charge on its faces for a stretch in the plane, is up to 0.24 C/m² in size, with the film's normal along c. With that normal, e₃₁,f is −0.24 C/m² for a stretch along (x, y, z) = (1.00, 0.00, 0.00), against −0.07 for one across that. Of the −0.24, +0.06 comes from the electrons with the atoms held, and −0.30 from the atoms' shifts, to which the vibration at 271 cm⁻¹ (93% S, by kinetic energy) gives −0.19. The harvesting figure e₃₁,f²/ε is up to 0.37 GPa, with the normal along c, where the film's relative permittivity is 17.9.", "In size, the largest longitudinal d is 12.7 pC/N, along c. The largest voltage coefficient g of a plate with electrodes on its faces, which is d over the free crystal's permittivity, both along its normal, is 79.8 mV m/N, along c. The largest shear coefficient of any cut is 16.7 pC/N in size, with the field along a, and the shear in a plane that contains the field. The hydrostatic coefficient, which is the polarisation that an equal pressure on all sides gives, is 15.3 pC/N in size. For a field along the polar axis, in whichever sense gives the larger result, the least of the three principal strain coefficients is 0.2 pC/N. That is no further from zero than its error of 0.8 pC/N, so its sign isn't settled.", "The repeat of the piezoelectricity took the electronic permittivity from our DFT code, so it doesn't test that."], "run_times": {"this_calculation": ["The learned potential PET-OMat, finite-difference Hessian to precondition DFT's relaxation (12 atoms): 13 s on 4 vCPUs (Intel Xeon).", "Our DFT code, r²SCAN DFPT Γ-point phonons, permittivity and Born charges with their ground state (12 atoms, 81 k-points, further k-points of its own for the field's response): 65 s on 16 vCPUs (Intel Xeon)."]}}], "notes_on_the_results": {"notes": ["The longitudinal e is largest in size along c, at −1.08 C/m². Of that, −0.12 comes from the electrons with the atoms held, and −0.96 from the atoms' shifts, to which the vibration at 208 cm⁻¹ (68% S and 28% Y, by kinetic energy) gives −0.84.", "A plate's most nearly longitudinal thickness vibration has a coupling k² of up to 8.8%, with the plate's normal along c. Along it, the static permittivity with the cell held is 16.2, and the stiffness against stretching is 86 GPa. A shear thickness vibration's k² is up to 3.9%, with the normal along a. Its motion is along (x, y, z) = (0.00, 0.00, 1.00), with an e of 0.47 C/m² in size and a stiffness at zero field of 28.4 GPa. The static permittivity along that normal is 21.6.", "In a film that its substrate holds in the plane, the transverse coefficient e₃₁,f, which is the charge on its faces for a stretch in the plane, is up to 0.22 C/m² in size, with the film's normal along c. With that normal, e₃₁,f is −0.22 C/m² for a stretch along (x, y, z) = (1.00, 0.00, 0.00), against −0.05 for one across that. Of the −0.22, +0.06 comes from the electrons with the atoms held, and −0.28 from the atoms' shifts, to which the vibration at 271 cm⁻¹ (93% S, by kinetic energy) gives −0.19. The harvesting figure e₃₁,f²/ε is up to 0.32 GPa, with the normal along c, where the film's relative permittivity is 17.7.", "In size, the largest longitudinal d is 12.3 pC/N, along c. The largest voltage coefficient g of a plate with electrodes on its faces, which is d over the free crystal's permittivity, both along its normal, is 78.1 mV m/N, along c. The largest shear coefficient of any cut is 16.5 pC/N in size, with the field along a, and the shear in a plane that contains the field. The hydrostatic coefficient, which is the polarisation that an equal pressure on all sides gives, is 14.6 pC/N in size. For a field along the polar axis, in whichever sense gives the larger result, the least of the three principal strain coefficients is 0.0 pC/N. That is no further from zero than its error of 0.8 pC/N, so its sign isn't settled."]}, "run_times": {"this_property": ["Our DFT code, r²SCAN DFPT Γ-point phonons, permittivity and Born charges with their ground state (12 atoms, 81 k-points, further k-points of its own for the field's response): 1.9 min on 16 vCPUs (Intel Xeon).", "Our DFT code, r²SCAN single point with Berry-phase polarisation (12 atoms, 256 k-points): 64 s on 4 vCPUs (Intel Xeon).", "Our DFT code, r²SCAN single point with Berry-phase polarisation, 6 runs (12 atoms, 256 k-points): 16 to 25 s each on 16 vCPUs (Intel Xeon), summing to 2.2 min.", "Together these used 69 vCPU-minutes."]}}